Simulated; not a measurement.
{"material": "amorphous SiO₂ on GaP", "family": "amorphous insulators on silicon, germanium and other cubic channels", "design": {"channel": "GaP", "host": "Si", "guest": null, "share": 0.1, "nitrogen": 0}, "what": "one periodic stack of amorphous SiO₂ and GaP(001), with two interfaces", "formula": "Ga48O102P40Si45", "method": "A stack is periodic, with two abrupt interfaces on GaP(001), and has no native oxide, interlayer, hydrogen or fixed charge. Both of the channel's faces end in Ga. The insulator has just enough extra anions to take the electrons of the faces' cut bonds. The insulator was melted and quenched between the faces by the learned potential PET-MAD, with every mass set to 25 u, under restraints that keep the channel whole, its back bonds free of anions, the anions apart and the film unpolarised. Then r²SCAN relaxed it for up to about eight steps at one k-point, with the channel's inner planes held, and lined up the two sides by the potentials at their atoms. The insulator's edges are medians over 6 cells of the glass alone, which PET-MAD quenched and r²SCAN relaxed. They are from PBE0 with 1/ε∞ of exact exchange, in one snapshot of PET-MAD's zero-point and 300 K vibrations. The channel's edges are HSE06's at r²SCAN's lattice, with the valence edge raised as spin–orbit coupling raises r²SCAN's. The code is our DFT code, but for the channel's lattice and spin–orbit shift and the glass's ε∞, which are VASP's.", "check_against_measurements": {"summary": "This method failed its check, against internal photoemission from one group on 12 channels and photoemission from seven groups on silicon. Between channels, a change in the insulator's conduction edge over the channel's valence edge was 0.68 eV off (root mean square), where 0.5 was allowed and predicting no change gives 0.70. A change of insulator was 0.69 eV off for electrons, against 0.64, and 0.87 for holes, against 0.92. Without silica, both were about twice as far off as predicting no change. Against internal photoemission, the conduction edges of insulators other than silica lay 0.5 eV too low on silicon, on average, and 0.5 eV too high on germanium. Barriers for holes were 0.7 eV too high on average, and Al₂O₃'s and HfO₂'s on silicon 0.9 to 2.3 eV too high. Nine of the alloy channels weren't compared, SiGe among them. The channel's gap, which the barrier for electrons subtracts, is unchecked, as are the density, the permittivity and the bonds.", "properties": {}}, "caveats": ["The potential feels no long-range field, and it sets where the ions near the interface end up, and so the interface's dipole. Melting eight pairs again in r²SCAN moved their mean barriers by up to 0.7 eV, and the standard errors leave that out.", "A stack has a gap if r²SCAN gives it over 0.3 eV at its one k-point. The others are averaged in, and the mean is unsound if they are the majority.", "By our own rule, a cell is partly crystallised if its cations' strongest Bragg peak is over half a perfect crystal's. Glassy ones have 0.15 to 0.4 of it, and some lie between.", "The hybrid's gaps of these glasses can miss those of real films by about 2 eV either way. Silica's is 9.9 eV against a measured 8.9 (Afanas'ev and Stesmans, 2000)."], "this_stack": {"electron_barrier_ev": 3.382, "hole_barrier_ev": 4.211, "r2scan_gap_at_one_k_point_ev": 2.024}, "mean_of_all_stacks": {"electron_barrier_ev": 3.518, "hole_barrier_ev": 4.075, "percent_with_a_gap": 100.0}, "partly_crystallised": false, "strongest_bragg_peak_of_the_cations": 0.202, "mean_atom_of_the_channel_faces": {"bonds_to_insulator_anions": 2.0, "bonds_to_insulator_cations": 0.0, "bonds_along_the_face": 0.0, "share_with_under_four_bonds": 0.188}, "largest_force_left_ev_angstrom": 0.057, "quench_ps": 13.8, "structure_from_learned_potential": {"lattice_angstrom": [[10.9, 0.0, 0.0], [0.0, 10.9, 0.0], [0.0, 0.0, 31.743]], "sites_fractional": [["Ga", 0.9901, 0.9678, 0.4298], ["Ga", 0.2854, 0.2772, 0.4304], ["Ga", 0.023, 0.5277, 0.4255], ["Ga", 0.2546, 0.7567, 0.4288], ["Ga", 0.4603, 0.983, 0.4203], ["Ga", 0.761, 0.2448, 0.4302], ["Ga", 0.4832, 0.501, 0.4237], ["Ga", 0.7291, 0.723, 0.445], ["P", 0.1289, 0.3753, 0.3881], ["P", 0.3748, 0.1366, 0.3818], ["P", 0.1231, 0.8685, 0.3835], ["P", 0.3688, 0.6309, 0.3818], ["P", 0.6306, 0.3752, 0.3891], ["P", 0.8869, 0.1216, 0.3875], ["P", 0.6178, 0.8625, 0.3921], ["P", 0.865, 0.6293, 0.3912], ["Ga", 0.0035, 0.2507, 0.3444], ["Ga", 0.2467, 0.0006, 0.3424], ["Ga", 0.9944, 0.7464, 0.3431], ["Ga", 0.2461, 0.4992, 0.3426], ["Ga", 0.5089, 0.2558, 0.3426], ["Ga", 0.7483, 0.9983, 0.3468], ["Ga", 0.5, 0.7502, 0.3425], ["Ga", 0.7512, 0.4989, 0.3451], ["P", 0.125, 0.125, 0.3005], ["P", 0.375, 0.375, 0.3005], ["P", 0.125, 0.625, 0.3005], ["P", 0.375, 0.875, 0.3005], ["P", 0.625, 0.125, 0.3005], ["P", 0.875, 0.375, 0.3005], ["P", 0.625, 0.625, 0.3005], ["P", 0.875, 0.875, 0.3005], ["Ga", 0.0, 0.0, 0.2575], ["Ga", 0.25, 0.25, 0.2575], ["Ga", 0.0, 0.5, 0.2575], ["Ga", 0.25, 0.75, 0.2575], ["Ga", 0.5, 0.0, 0.2575], ["Ga", 0.75, 0.25, 0.2575], ["Ga", 0.5, 0.5, 0.2575], ["Ga", 0.75, 0.75, 0.2575], ["P", 0.125, 0.375, 0.2146], ["P", 0.375, 0.125, 0.2146], ["P", 0.125, 0.875, 0.2146], ["P", 0.375, 0.625, 0.2146], ["P", 0.625, 0.375, 0.2146], ["P", 0.875, 0.125, 0.2146], ["P", 0.625, 0.875, 0.2146], ["P", 0.875, 0.625, 0.2146], ["Ga", 0.0, 0.25, 0.1717], ["Ga", 0.25, 0.0, 0.1717], ["Ga", 0.0, 0.75, 0.1717], ["Ga", 0.25, 0.5, 0.1717], ["Ga", 0.5, 0.25, 0.1717], ["Ga", 0.75, 0.0, 0.1717], ["Ga", 0.5, 0.75, 0.1717], ["Ga", 0.75, 0.5, 0.1717], ["P", 0.125, 0.125, 0.1288], ["P", 0.375, 0.375, 0.1288], ["P", 0.125, 0.625, 0.1288], ["P", 0.375, 0.875, 0.1288], ["P", 0.625, 0.125, 0.1288], ["P", 0.875, 0.375, 0.1288], ["P", 0.625, 0.625, 0.1288], ["P", 0.875, 0.875, 0.1288], ["Ga", 0.9985, 0.005, 0.0841], ["Ga", 0.2413, 0.253, 0.0873], ["Ga", 0.0002, 0.4993, 0.0841], ["Ga", 0.2522, 0.7523, 0.0834], ["Ga", 0.5092, 0.9902, 0.0876], ["Ga", 0.7462, 0.2531, 0.0878], ["Ga", 0.4933, 0.5116, 0.0878], ["Ga", 0.7612, 0.7446, 0.0849], ["P", 0.1063, 0.3577, 0.0409], ["P", 0.3834, 0.1259, 0.0508], ["P", 0.1314, 0.8862, 0.0379], ["P", 0.378, 0.629, 0.0391], ["P", 0.6305, 0.3948, 0.0501], ["P", 0.86, 0.127, 0.0419], ["P", 0.6313, 0.8674, 0.0441], ["P", 0.8986, 0.6371, 0.0396], ["Ga", 0.9259, 0.2658, 0.9905], ["Ga", 0.2411, 0.0451, 0.0065], ["Ga", 0.0154, 0.7808, 0.9855], ["Ga", 0.2564, 0.4754, 0.0088], ["Ga", 0.4974, 0.2702, 0.0164], ["Ga", 0.7734, 0.9675, 0.0007], ["Ga", 0.5378, 0.7316, 0.9964], ["Ga", 0.7463, 0.5252, 0.0059], ["O", 0.8332, 0.8917, 0.4476], ["Si", 0.7179, 0.9079, 0.615], ["Si", 0.9865, 0.2332, 0.6526], ["O", 0.4762, 0.532, 0.6568], ["Si", 0.1793, 0.5889, 0.4978], ["O", 0.528, 0.608, 0.5362], ["O", 0.236, 0.3507, 0.9143], ["O", 0.6602, 0.0823, 0.7309], ["Si", 0.3707, 0.4352, 0.6455], ["O", 0.2474, 0.4684, 0.5192], ["O", 0.7808, 0.4035, 0.8859], ["O", 0.665, 0.9689, 0.6571], ["O", 0.3941, 0.7052, 0.8085], ["O", 0.8432, 0.4136, 0.97], ["Si", 0.3091, 0.21, 0.809], ["O", 0.1965, 0.9027, 0.6626], ["O", 0.4181, 0.9253, 0.8218], ["O", 0.6639, 0.9166, 0.5041], ["Si", 0.8665, 0.0861, 0.5541], ["O", 0.6646, 0.4258, 0.5355], ["O", 0.7391, 0.6193, 0.5789], ["O", 0.5656, 0.3691, 0.8446], ["Si", 0.2295, 0.0229, 0.483], ["O", 0.0272, 0.7642, 0.8583], ["O", 0.3972, 0.2992, 0.6632], ["O", 0.4902, 0.0332, 0.5506], ["O", 0.1072, 0.768, 0.9376], ["O", 0.9772, 0.6968, 0.7787], ["Si", 0.6338, 0.4361, 0.8827], ["O", 0.1313, 0.4908, 0.5895], ["Si", 0.3546, 0.0206, 0.5725], ["O", 0.2036, 0.269, 0.5674], ["O", 0.8876, 0.4316, 0.5452], ["O", 0.17, 0.5825, 0.8852], ["O", 0.8543, 0.2556, 0.6734], ["O", 0.892, 0.1748, 0.9432], ["O", 0.6735, 0.1884, 0.9001], ["Si", 0.9455, 0.3823, 0.5013], ["Si", 0.7348, 0.559, 0.6988], ["Si", 0.1086, 0.6372, 0.5857], ["O", 0.7872, 0.2132, 0.5536], ["O", 0.6826, 0.4207, 0.6923], ["Si", 0.2394, 0.4137, 0.5664], ["O", 0.24, 0.1312, 0.6854], ["Si", 0.1384, 0.024, 0.6847], ["O", 0.8019, 0.7985, 0.6308], ["O", 0.0549, 0.5504, 0.7138], ["Si", 0.9663, 0.5657, 0.7551], ["O", 0.8854, 0.8735, 0.9762], ["O", 0.7475, 0.6442, 0.4962], ["O", 0.0103, 0.4226, 0.9119], ["O", 0.2586, 0.0183, 0.5336], ["O", 0.2034, 0.8675, 0.7936], ["Si", 0.6803, 0.1441, 0.7767], ["O", 0.023, 0.4642, 0.789], ["Si", 0.1468, 0.9998, 0.7798], ["Si", 0.5373, 0.3627, 0.7946], ["O", 0.9718, 0.665, 0.6], ["O", 0.3598, 0.3432, 0.9856], ["O", 0.3173, 0.664, 0.4859], ["O", 0.8139, 0.67, 0.8401], ["O", 0.3251, 0.9257, 0.4537], ["O", 0.345, 0.1219, 0.6094], ["Si", 0.6109, 0.902, 0.9199], ["Si", 0.1655, 0.4161, 0.7873], ["O", 0.2627, 0.5266, 0.7924], ["O", 0.4147, 0.2851, 0.7841], ["Si", 0.6751, 0.5766, 0.5349], ["Si", 0.8325, 0.6617, 0.6156], ["O", 0.4277, 0.1959, 0.926], ["O", 0.6143, 0.8536, 0.5831], ["O", 0.5389, 0.988, 0.8871], ["O", 0.0935, 0.9722, 0.4747], ["Si", 0.2892, 0.8148, 0.6356], ["O", 0.8193, 0.1204, 0.7925], ["O", 0.1354, 0.6453, 0.4497], ["O", 0.6051, 0.2002, 0.9795], ["O", 0.1689, 0.5308, 0.9646], ["O", 0.125, 0.6723, 0.536], ["O", 0.5913, 0.0853, 0.8122], ["O", 0.2531, 0.1028, 0.7801], ["O", 0.7988, 0.0021, 0.5878], ["Si", 0.7449, 0.6696, 0.885], ["Si", 0.1422, 0.4368, 0.6986], ["O", 0.8236, 0.555, 0.7403], ["Si", 0.3054, 0.2568, 0.9456], ["O", 0.1995, 0.3073, 0.8205], ["O", 0.8597, 0.0555, 0.8719], ["Si", 0.3152, 0.8216, 0.8241], ["O", 0.345, 0.8904, 0.5964], ["O", 0.6822, 0.1051, 0.4531], ["O", 0.8632, 0.0454, 0.5056], ["Si", 0.7269, 0.3183, 0.659], ["O", 0.2504, 0.1616, 0.4692], ["O", 0.4624, 0.8205, 0.5152], ["O", 0.4069, 0.7632, 0.6624], ["O", 0.4611, 0.0677, 0.6821], ["O", 0.843, 0.6093, 0.9194], ["Si", 0.4841, 0.0388, 0.8432], ["O", 0.6373, 0.614, 0.9769], ["O", 0.2072, 0.706, 0.6155], ["O", 0.519, 0.8459, 0.9538], ["O", 0.6318, 0.2067, 0.658], ["O", 0.6248, 0.5831, 0.8801], ["Si", 0.4611, 0.6805, 0.4988], ["O", 0.0949, 0.9897, 0.7321], ["Si", 0.0646, 0.222, 0.5629], ["O", 0.0414, 0.0453, 0.8127], ["O", 0.361, 0.4294, 0.5946], ["O", 0.6516, 0.2908, 0.7732], ["Si", 0.7568, 0.9951, 0.4758], ["O", 0.739, 0.376, 0.6125], ["Si", 0.1391, 0.7301, 0.89], ["O", 0.026, 0.2663, 0.516], ["O", 0.0247, 0.0901, 0.66], ["Si", 0.8963, 0.0291, 0.8228], ["O", 0.3799, 0.1456, 0.8484], ["Si", 0.5695, 0.239, 0.9323], ["O", 0.5105, 0.5021, 0.7801], ["O", 0.8536, 0.3483, 0.4635], ["Si", 0.6082, 0.0807, 0.6833], ["O", 0.7156, 0.9997, 0.9419], ["O", 0.6208, 0.6584, 0.7011], ["Si", 0.7684, 0.357, 0.5635], ["Si", 0.559, 0.9059, 0.5397], ["O", 0.865, 0.8876, 0.8123], ["O", 0.2503, 0.4888, 0.6694], ["Si", 0.8717, 0.4622, 0.9207], ["O", 0.2157, 0.1475, 0.9627], ["Si", 0.9244, 0.7546, 0.822], ["O", 0.0749, 0.3319, 0.6731], ["O", 0.5695, 0.3871, 0.9256], ["O", 0.3869, 0.3928, 0.4501], ["O", 0.2597, 0.8003, 0.8711], ["Si", 0.7943, 0.1086, 0.9135], ["O", 0.5377, 0.646, 0.4553], ["O", 0.3898, 0.636, 0.729], ["Si", 0.4745, 0.651, 0.6874], ["O", 0.6992, 0.8046, 0.8969], ["O", 0.8216, 0.5824, 0.6583], ["O", 0.1906, 0.3654, 0.7402], ["O", 0.9867, 0.2724, 0.6033], ["Si", 0.3627, 0.156, 0.659], ["Si", 0.3895, 0.5899, 0.7773], ["O", 0.0362, 0.4904, 0.4838], ["O", 0.0138, 0.0823, 0.5642], ["Si", 0.1498, 0.4731, 0.9188]]}, "structure_after_r2scan": {"lattice_angstrom": [[10.9, 0.0, 0.0], [0.0, 10.9, 0.0], [0.0, 0.0, 31.743]], "sites_fractional": [["Ga", 0.9859, 0.9661, 0.4294], ["Ga", 0.284, 0.2723, 0.4308], ["Ga", 0.0189, 0.5242, 0.4248], ["Ga", 0.2509, 0.7545, 0.4278], ["Ga", 0.4598, 0.9809, 0.4207], ["Ga", 0.7571, 0.2429, 0.4295], ["Ga", 0.4807, 0.498, 0.4229], ["Ga", 0.7225, 0.7189, 0.4441], ["P", 0.1278, 0.3728, 0.3885], ["P", 0.3744, 0.1342, 0.3818], ["P", 0.1204, 0.8684, 0.3831], ["P", 0.3667, 0.6297, 0.3814], ["P", 0.6291, 0.3744, 0.3887], ["P", 0.8853, 0.1212, 0.3873], ["P", 0.6155, 0.8603, 0.3915], ["P", 0.8624, 0.628, 0.391], ["Ga", 0.0028, 0.2501, 0.3442], ["Ga", 0.2463, 0.9998, 0.3425], ["Ga", 0.9926, 0.7447, 0.3431], ["Ga", 0.2443, 0.4969, 0.3426], ["Ga", 0.5075, 0.2545, 0.3425], ["Ga", 0.7471, 0.9971, 0.3468], ["Ga", 0.4985, 0.7488, 0.3422], ["Ga", 0.7505, 0.498, 0.3447], ["P", 0.125, 0.125, 0.3005], ["P", 0.375, 0.375, 0.3005], ["P", 0.125, 0.625, 0.3005], ["P", 0.375, 0.875, 0.3005], ["P", 0.625, 0.125, 0.3005], ["P", 0.875, 0.375, 0.3005], ["P", 0.625, 0.625, 0.3005], ["P", 0.875, 0.875, 0.3005], ["Ga", 0.0, 0.0, 0.2575], ["Ga", 0.25, 0.25, 0.2575], ["Ga", 0.0, 0.5, 0.2575], ["Ga", 0.25, 0.75, 0.2575], ["Ga", 0.5, 0.0, 0.2575], ["Ga", 0.75, 0.25, 0.2575], ["Ga", 0.5, 0.5, 0.2575], ["Ga", 0.75, 0.75, 0.2575], ["P", 0.125, 0.375, 0.2146], ["P", 0.375, 0.125, 0.2146], ["P", 0.125, 0.875, 0.2146], ["P", 0.375, 0.625, 0.2146], ["P", 0.625, 0.375, 0.2146], ["P", 0.875, 0.125, 0.2146], ["P", 0.625, 0.875, 0.2146], ["P", 0.875, 0.625, 0.2146], ["Ga", 0.0, 0.25, 0.1717], ["Ga", 0.25, 0.0, 0.1717], ["Ga", 0.0, 0.75, 0.1717], ["Ga", 0.25, 0.5, 0.1717], ["Ga", 0.5, 0.25, 0.1717], ["Ga", 0.75, 0.0, 0.1717], ["Ga", 0.5, 0.75, 0.1717], ["Ga", 0.75, 0.5, 0.1717], ["P", 0.125, 0.125, 0.1288], ["P", 0.375, 0.375, 0.1288], ["P", 0.125, 0.625, 0.1288], ["P", 0.375, 0.875, 0.1288], ["P", 0.625, 0.125, 0.1288], ["P", 0.875, 0.375, 0.1288], ["P", 0.625, 0.625, 0.1288], ["P", 0.875, 0.875, 0.1288], ["Ga", 0.0, 0.0031, 0.0836], ["Ga", 0.2416, 0.2519, 0.0868], ["Ga", 0.0009, 0.4982, 0.0839], ["Ga", 0.2523, 0.7519, 0.0833], ["Ga", 0.5082, 0.9907, 0.0875], ["Ga", 0.748, 0.2507, 0.0874], ["Ga", 0.494, 0.5101, 0.0876], ["Ga", 0.7607, 0.745, 0.0845], ["P", 0.1046, 0.3549, 0.0403], ["P", 0.3831, 0.1252, 0.0499], ["P", 0.1318, 0.8839, 0.0371], ["P", 0.377, 0.6265, 0.0388], ["P", 0.6318, 0.3927, 0.0496], ["P", 0.8601, 0.1232, 0.0411], ["P", 0.6289, 0.8666, 0.0435], ["P", 0.8985, 0.6357, 0.0387], ["Ga", 0.9241, 0.2597, 0.9887], ["Ga", 0.2405, 0.0436, 0.0053], ["Ga", 0.0131, 0.7759, 0.9852], ["Ga", 0.2547, 0.4732, 0.0082], ["Ga", 0.4976, 0.2695, 0.0154], ["Ga", 0.7716, 0.9644, 0.9998], ["Ga", 0.5359, 0.7277, 0.9962], ["Ga", 0.7458, 0.5227, 0.0051], ["O", 0.8295, 0.8899, 0.4459], ["Si", 0.7146, 0.9016, 0.6131], ["Si", 0.9804, 0.2213, 0.6511], ["O", 0.4685, 0.519, 0.6567], ["Si", 0.1754, 0.5833, 0.4965], ["O", 0.5236, 0.6011, 0.5348], ["O", 0.2367, 0.3505, 0.9132], ["O", 0.6507, 0.0731, 0.7294], ["Si", 0.3619, 0.4251, 0.644], ["O", 0.243, 0.461, 0.517], ["O", 0.7799, 0.3959, 0.885], ["O", 0.6608, 0.9637, 0.6548], ["O", 0.3865, 0.6966, 0.8071], ["O", 0.8414, 0.4087, 0.9692], ["Si", 0.3031, 0.1999, 0.808], ["O", 0.1921, 0.8929, 0.6607], ["O", 0.4144, 0.9164, 0.8198], ["O", 0.6587, 0.9145, 0.5021], ["Si", 0.8628, 0.0804, 0.5522], ["O", 0.6616, 0.4199, 0.5335], ["O", 0.7339, 0.6118, 0.5781], ["O", 0.5645, 0.3587, 0.8437], ["Si", 0.2271, 0.0172, 0.4824], ["O", 0.0223, 0.7587, 0.857], ["O", 0.3875, 0.2887, 0.6612], ["O", 0.4855, 0.0263, 0.5502], ["O", 0.102, 0.7652, 0.9364], ["O", 0.9741, 0.6872, 0.7778], ["Si", 0.6326, 0.4273, 0.8816], ["O", 0.1249, 0.482, 0.5868], ["Si", 0.3498, 0.0096, 0.5717], ["O", 0.2005, 0.2615, 0.5655], ["O", 0.884, 0.4254, 0.545], ["O", 0.1657, 0.579, 0.8842], ["O", 0.846, 0.2413, 0.6703], ["O", 0.887, 0.1691, 0.9415], ["O", 0.6689, 0.1808, 0.8987], ["Si", 0.9414, 0.3794, 0.5006], ["Si", 0.7296, 0.5501, 0.6978], ["Si", 0.1034, 0.6289, 0.5842], ["O", 0.7833, 0.2074, 0.5525], ["O", 0.6806, 0.411, 0.6913], ["Si", 0.235, 0.4065, 0.5642], ["O", 0.2323, 0.1208, 0.6844], ["Si", 0.1319, 0.0128, 0.6831], ["O", 0.7987, 0.7925, 0.6291], ["O", 0.0474, 0.5397, 0.7125], ["Si", 0.9608, 0.5563, 0.7542], ["O", 0.8858, 0.8727, 0.9759], ["O", 0.7432, 0.6398, 0.4953], ["O", 0.0089, 0.4181, 0.9118], ["O", 0.2543, 0.0071, 0.5329], ["O", 0.1986, 0.8596, 0.7919], ["Si", 0.6734, 0.1352, 0.7751], ["O", 0.0168, 0.4537, 0.7876], ["Si", 0.1415, 0.9913, 0.7779], ["Si", 0.5323, 0.3533, 0.7941], ["O", 0.9668, 0.6563, 0.5988], ["O", 0.3596, 0.3427, 0.9847], ["O", 0.3142, 0.6577, 0.4854], ["O", 0.8099, 0.6618, 0.8387], ["O", 0.3227, 0.9225, 0.4527], ["O", 0.3347, 0.1107, 0.6084], ["Si", 0.6078, 0.8952, 0.9188], ["Si", 0.1595, 0.406, 0.7863], ["O", 0.2563, 0.5163, 0.7923], ["O", 0.4096, 0.2755, 0.7838], ["Si", 0.6709, 0.5709, 0.5338], ["Si", 0.8277, 0.6547, 0.6145], ["O", 0.424, 0.1915, 0.9254], ["O", 0.6121, 0.8464, 0.5811], ["O", 0.5343, 0.9796, 0.8858], ["O", 0.091, 0.9679, 0.4737], ["Si", 0.285, 0.8039, 0.6344], ["O", 0.813, 0.11, 0.7898], ["O", 0.1338, 0.6396, 0.4482], ["O", 0.6036, 0.1948, 0.9786], ["O", 0.167, 0.5292, 0.964], ["O", 0.1213, 0.6667, 0.5348], ["O", 0.5853, 0.0775, 0.8109], ["O", 0.248, 0.0943, 0.7781], ["O", 0.7955, 0.9951, 0.5856], ["Si", 0.7408, 0.662, 0.8838], ["Si", 0.1347, 0.4259, 0.6976], ["O", 0.8178, 0.5479, 0.7394], ["Si", 0.3038, 0.2565, 0.9451], ["O", 0.1927, 0.2963, 0.8192], ["O", 0.8553, 0.0498, 0.8696], ["Si", 0.3097, 0.8144, 0.8227], ["O", 0.3441, 0.8789, 0.5955], ["O", 0.6765, 0.1024, 0.4513], ["O", 0.8587, 0.0439, 0.5034], ["Si", 0.72, 0.3088, 0.6574], ["O", 0.2503, 0.1568, 0.4699], ["O", 0.4599, 0.8148, 0.5137], ["O", 0.4008, 0.751, 0.6616], ["O", 0.4537, 0.0567, 0.68], ["O", 0.8391, 0.603, 0.9182], ["Si", 0.4787, 0.0296, 0.842], ["O", 0.6364, 0.6112, 0.9763], ["O", 0.2027, 0.6959, 0.6141], ["O", 0.5167, 0.8406, 0.9531], ["O", 0.6214, 0.2001, 0.6569], ["O", 0.6219, 0.5742, 0.8785], ["Si", 0.4578, 0.6751, 0.4975], ["O", 0.0886, 0.9787, 0.7304], ["Si", 0.061, 0.2162, 0.5612], ["O", 0.0357, 0.0377, 0.8105], ["O", 0.3554, 0.4238, 0.5929], ["O", 0.6453, 0.282, 0.7716], ["Si", 0.7521, 0.9925, 0.4738], ["O", 0.731, 0.3683, 0.6111], ["Si", 0.1342, 0.7262, 0.889], ["O", 0.0223, 0.2628, 0.5145], ["O", 0.0187, 0.0779, 0.6577], ["Si", 0.8908, 0.0209, 0.8207], ["O", 0.3724, 0.1345, 0.8475], ["Si", 0.5668, 0.232, 0.9315], ["O", 0.5039, 0.4928, 0.7801], ["O", 0.8497, 0.3474, 0.4626], ["Si", 0.6004, 0.0727, 0.6816], ["O", 0.7135, 0.9923, 0.9399], ["O", 0.6136, 0.647, 0.7002], ["Si", 0.7633, 0.3511, 0.5622], ["Si", 0.5557, 0.9007, 0.5382], ["O", 0.8605, 0.8791, 0.8105], ["O", 0.2398, 0.4774, 0.6669], ["Si", 0.8694, 0.4562, 0.92], ["O", 0.211, 0.1511, 0.9631], ["Si", 0.92, 0.7465, 0.8208], ["O", 0.0657, 0.3181, 0.674], ["O", 0.5688, 0.3802, 0.9247], ["O", 0.3871, 0.388, 0.4493], ["O", 0.2547, 0.7965, 0.8698], ["Si", 0.7904, 0.1016, 0.9117], ["O", 0.5351, 0.6439, 0.454], ["O", 0.3818, 0.6229, 0.7282], ["Si", 0.4674, 0.6387, 0.6869], ["O", 0.695, 0.7971, 0.8954], ["O", 0.8153, 0.576, 0.6572], ["O", 0.1875, 0.358, 0.7391], ["O", 0.9849, 0.2649, 0.6023], ["Si", 0.3543, 0.1454, 0.6577], ["Si", 0.3825, 0.5797, 0.7768], ["O", 0.0318, 0.4881, 0.4833], ["O", 0.0103, 0.0765, 0.5618], ["Si", 0.1479, 0.4707, 0.9183]]}, "definitions": "The barrier for holes is the channel's valence edge less the insulator's, and that for electrons is the insulator's conduction edge less the channel's. By our own rule, the glass's valence edge passes over one filled level for every 20 anions, which in oxides usually puts it 0.2 to 0.7 eV under the highest, and with nitrogen can put it further. Its conduction edge passes over up to as many empty levels that are spread over fewer than ten atoms.", "run_times": ["r²SCAN and HSE06 on the channel's crystal in our DFT code (8 atoms): 15 s on 16 vCPUs (AMD EPYC).", "melt, quench and vibrations of the glass with PET-MAD, 6 runs (117 atoms): 2,438 to 2,602 s each on 4 vCPUs (AMD EPYC).", "r²SCAN relaxation of the glass in our DFT code, 6 runs (117 atoms): 114 to 294 s each on 16 vCPUs (AMD EPYC, Intel Xeon).", "levels of the glass in our DFT code, once with HSE06 and twice with dielectric-dependent PBE0, 6 runs (117 atoms): 205 to 374 s each on 16 vCPUs (AMD EPYC, Intel Xeon).", "melt and quench of the insulator on the channel with PET-MAD, 10 runs (235 atoms): 798 to 3,102 s each on 16 vCPUs (AMD EPYC, Intel Xeon).", "r²SCAN relaxation of the stack in our DFT code, 10 runs (235 atoms): 134 to 556 s each on 16 vCPUs (AMD EPYC, Intel Xeon)."]}